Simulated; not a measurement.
{"series": "Reduction of V(IV) with 2 × L, at a net charge of 0, to V(III), with a proton for each electron", "what_changes": "the ligand L", "about": "These values are gathered from the members' own records, and the series may have further members that aren't given here. A pair of members is compared in the methods that have both. The methods disagree on it if two put it in opposite orders, each by more than any stated margin, and it's otherwise too close to tell if one is within that margin. Signs are counted likewise. A percentage is null where the mean size is within the margin. Agreement between methods doesn't show that they're right.", "quantities": [{"quantity": "standard potential against the hydrogen electrode, in V, with 12 outer waters", "methods_and_checks": ["Single points in def2-TZVPD and SMD water, with any CCSD(T) in a local approximation (DLPNO) and near its basis limit, on B3LYP-D4's structures and vibrations of the lowest forms that a learned potential proposed, at 25 °C. Any CCSD(T) has ωB97M-V's outer waters. All methods share their arrangements, which scatter by about 6 kJ/mol a solute, so small differences between members may be chance. Against 76 potentials that were measured, or follow from measured constants, ωB97M-V's values with 12 outer waters were 0.20 V off on average (34% of their mean size), with a mean error of +0.12. The other methods' average misses were: PBE0-D3(BJ) 0.19, r²SCAN-D4 0.31, CCSD(T) 0.08 (on 12). Between like-charged cases that differ only in the ion or the ligand, the 104 changes were off by 35% of their measured mean size, and 96% of the 83 of 0.2 V or more had the right sign. Within one oxidation state, the 46 changes were off by 14% of their measured mean size, and 100% of the 35 of 0.2 V or more had the right sign. The check of ωB97M-V, whose marks were 0.3 V, 50% and 85%, was passed."], "members": [{"member": "chloride", "note": "[VOCl₂(H₂O)₃] + H⁺ + e⁻ ⇌ [VCl₂(OH)(H₂O)₃].", "ωB97M-V": 0.58, "PBE0-D3(BJ)": 0.5, "r²SCAN-D4": 0.05}, {"member": "fluoride", "note": "[VOF₂(H₂O)₃] + H⁺ + e⁻ ⇌ [VF₂(OH)(H₂O)₃].", "ωB97M-V": 0.67, "PBE0-D3(BJ)": 0.55, "r²SCAN-D4": 0.13}], "agreement": {"margin": 0.05, "all methods": {"on_each_member's_sign": {"agree": 1, "disagree": 0, "too_close_to_tell": 1}, "on_each_pair's_order": {"agree": 0, "disagree": 0, "too_close_to_tell": 1}}, "PBE0-D3(BJ) against ωB97M-V": {"on_each_member's_sign": {"agree": 2, "disagree": 0}, "on_each_pair's_order": {"agree": 0, "disagree": 0, "too_close_to_tell": 1}, "mean_difference": -0.1, "mean_absolute_difference_as_percent_of_the_mean_size": 16.0, "mean_absolute_difference_in_changes_between_members_as_percent_of_their_mean_size": 44.4}, "r²SCAN-D4 against ωB97M-V": {"on_each_member's_sign": {"agree": 1, "disagree": 0, "too_close_to_tell": 1}, "on_each_pair's_order": {"agree": 1, "disagree": 0}, "mean_difference": -0.535, "mean_absolute_difference_as_percent_of_the_mean_size": 85.6, "mean_absolute_difference_in_changes_between_members_as_percent_of_their_mean_size": 11.1}}}, {"quantity": "standard potential against the hydrogen electrode, in V, with no outer waters", "methods_and_checks": ["Single points in def2-TZVPD and SMD water, with any CCSD(T) in a local approximation (DLPNO) and near its basis limit, on B3LYP-D4's structures and vibrations of the lowest forms that a learned potential proposed, at 25 °C. Each species' form was chosen by ωB97M-V, allowing for outer waters, and so needn't be its lowest without them, or in another method. Against 76 potentials that were measured, or follow from measured constants, ωB97M-V's values with no outer waters were 0.47 V off on average (83% of their mean size), with a mean error of +0.43. The other methods' average misses were: PBE0-D3(BJ) 0.36, r²SCAN-D4 0.27, LC-ωPBE-D3(BJ) 0.44, CCSD(T) 0.29 (on 12). Between like-charged cases that differ only in the ion or the ligand, the 104 changes were off by 29% of their measured mean size, and 99% of the 83 of 0.2 V or more had the right sign. Within one oxidation state, the 46 changes were off by 18% of their measured mean size, and 100% of the 35 of 0.2 V or more had the right sign. The check of ωB97M-V, whose marks were 0.3 V, 50% and 85%, was missed."], "members": [{"member": "chloride", "note": "[VOCl₂(H₂O)₃] + H⁺ + e⁻ ⇌ [VCl₂(OH)(H₂O)₃].", "ωB97M-V": 0.52, "PBE0-D3(BJ)": 0.43, "r²SCAN-D4": 0.01, "LC-ωPBE-D3(BJ)": 0.49}, {"member": "fluoride", "note": "[VOF₂(H₂O)₃] + H⁺ + e⁻ ⇌ [VF₂(OH)(H₂O)₃].", "ωB97M-V": 0.54, "PBE0-D3(BJ)": 0.43, "r²SCAN-D4": -0.02, "LC-ωPBE-D3(BJ)": 0.51}], "agreement": {"margin": 0.05, "all methods": {"on_each_member's_sign": {"agree": 0, "disagree": 0, "too_close_to_tell": 2}, "on_each_pair's_order": {"agree": 0, "disagree": 0, "too_close_to_tell": 1}}, "PBE0-D3(BJ) against ωB97M-V": {"on_each_member's_sign": {"agree": 2, "disagree": 0}, "on_each_pair's_order": {"agree": 0, "disagree": 0, "too_close_to_tell": 1}, "mean_difference": -0.1, "mean_absolute_difference_as_percent_of_the_mean_size": 18.9, "mean_absolute_difference_in_changes_between_members_as_percent_of_their_mean_size": null}, "r²SCAN-D4 against ωB97M-V": {"on_each_member's_sign": {"agree": 0, "disagree": 0, "too_close_to_tell": 2}, "on_each_pair's_order": {"agree": 0, "disagree": 0, "too_close_to_tell": 1}, "mean_difference": -0.535, "mean_absolute_difference_as_percent_of_the_mean_size": 100.9, "mean_absolute_difference_in_changes_between_members_as_percent_of_their_mean_size": null}, "LC-ωPBE-D3(BJ) against ωB97M-V": {"on_each_member's_sign": {"agree": 2, "disagree": 0}, "on_each_pair's_order": {"agree": 0, "disagree": 0, "too_close_to_tell": 1}, "mean_difference": -0.03, "mean_absolute_difference_as_percent_of_the_mean_size": 5.7, "mean_absolute_difference_in_changes_between_members_as_percent_of_their_mean_size": null}}}]}